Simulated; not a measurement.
{"formula": "Ba2ZnHfSe5", "space_group": "Cmc2_1", "property": "electric field gradients and quadrupole couplings", "method": {"name": "r²SCAN+rVV10", "program": "dft", "known_error": "In our tests on 74 crystals, 83 quadrupole couplings of various elements lay typically 10% from the measured ones, and within 25% four times in five, though small ones can be far off."}, "notes": ["The gradients are for atoms at rest. Vzz is the tensor's principal value of largest size. A coupling is the size of eQVzz/h, for the isotope's tabulated quadrupole moment Q (Stone, IAEA, INDC(NDS)-0833, 2021). A site's number counts its element's sites in the structure's order.", "Spin–orbit coupling is left out, which can move the gradients at and beside Hf. In our tests it moved some heavy elements' by next to nothing, and Bi's in Bi₂Se₃ by over half."], "caution": "The crystal's structure or ground state is in some doubt; see the notes after the results.", "values": {"sites": {"Ba1": {"Vzz_1e21_V_per_m2": -9.85, "asymmetry": 0.65, "isotope": "137Ba", "quadrupole_coupling_size_MHz": 56.2, "highest_NQR_line_MHz": 30.0}, "Ba2": {"Vzz_1e21_V_per_m2": 3.78, "asymmetry": 0.63, "isotope": "137Ba", "quadrupole_coupling_size_MHz": 21.6, "highest_NQR_line_MHz": 11.5}, "Zn": {"Vzz_1e21_V_per_m2": 7.27, "asymmetry": 0.38, "Vzz_axis": "at 83° to its shortest bond (to Se)", "isotope": "67Zn", "quadrupole_coupling_size_MHz": 21.5, "highest_NQR_line_MHz": 6.27}, "Hf": {"Vzz_1e21_V_per_m2": -15.9, "asymmetry": 0.41, "isotope": "177Hf", "quadrupole_coupling_size_MHz": 1292, "highest_NQR_line_MHz": 272}, "Se1": {"Vzz_1e21_V_per_m2": 9.67, "asymmetry": 0.22}, "Se2": {"Vzz_1e21_V_per_m2": -10.3, "asymmetry": 0.77}, "Se3": {"Vzz_1e21_V_per_m2": 5.52, "asymmetry": 0.79}, "Se4": {"Vzz_1e21_V_per_m2": -3.37, "asymmetry": 0.4}, "Se5": {"Vzz_1e21_V_per_m2": 16.9, "asymmetry": 0.35}}}, "structure": {"cell": {"a": 4.105, "b": 18.582, "c": 13.037}, "sites": [["Ba", "4a", 0, 0.1139, 0], ["Ba", "4a", 0, 0.1268, 0.3773], ["Zn", "4a", 0, 0.4418, 0.2464], ["Hf", "4a", 0, 0.2077, 0.6736], ["Se", "4a", 0, 0.0614, 0.6432], ["Se", "4a", 0, 0.2886, 0.0381], ["Se", "4a", 0, 0.305, 0.3138], ["Se", "4a", 0, 0.3469, 0.6855], ["Se", "4a", 0, 0.4995, 0.4084]], "relaxed_in": "r²SCAN+rVV10", "starting_structure": "a calculated one from the Alexandria database"}, "ground_state": {"method": "r²SCAN+rVV10", "program": "dft", "energy_above_hull_meV_per_atom": 29, "magnetic_order": "none"}, "notes_on_the_results": {"notes": ["The remaining notes are on the crystal's structure and ground state.", "At its size, the gap in r²SCAN+rVV10 is typically 20 to 40% too narrow, by our tests, and can be under half the real one."]}, "run_times": {"this_property": ["r²SCAN+rVV10 single point with electric field gradients (18 atoms, 80 k-points): 26 s on 16 vCPUs (AMD EPYC)."]}}